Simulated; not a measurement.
{"formula": "VF5", "space_group": "P2_1", "property": "electric field gradients and quadrupole couplings", "method": {"name": "r²SCAN+rVV10", "program": "dft", "known_error": "In our tests on 74 crystals, 83 quadrupole couplings of various elements lay typically 10% from the measured ones, and within 25% four times in five, though small ones can be far off."}, "notes": ["The gradients are for atoms at rest. Vzz is the tensor's principal value of largest size. A coupling is the size of eQVzz/h, for the isotope's tabulated quadrupole moment Q (Stone, IAEA, INDC(NDS)-0833, 2021). A site's number counts its element's sites in the structure's order.", "The remaining notes are on the crystal's structure and ground state.", "The gap of a halide in r²SCAN+rVV10 is typically 25 to 35% too narrow, by our tests."], "caution": "The crystal's structure or ground state is in some doubt; see the notes after the results.", "structure": {"cell": {"a": 5.126, "b": 8.745, "c": 6.893, "beta": 94.69}, "sites": [["V", "2a", 0.1783, 0, 0.0444], ["V", "2a", 0.2779, 0.401, 0.5764], ["F", "2a", 0.2097, 0.8274, 0.9277], ["F", "2a", 0.1643, 0.1348, 0.2272], ["F", "2a", 0.0374, 0.5808, 0.1247], ["F", "2a", 0.0988, 0.4017, 0.8319], ["F", "2a", 0.4579, 0.0754, 0.9663], ["F", "2a", 0.4391, 0.3999, 0.3716], ["F", "2a", 0.4095, 0.8894, 0.2536], ["F", "2a", 0.032, 0.9095, 0.5339], ["F", "2a", 0.3021, 0.5955, 0.6208], ["F", "2a", 0.2727, 0.2057, 0.6143]], "relaxed_in": "r²SCAN+rVV10", "starting_structure": "a calculated one from the Materials Project"}, "values": {"sites": {"V1": {"Vzz_1e21_V_per_m2": -7.57, "asymmetry": 0.49, "Vzz_axis": "towards a neighbouring F", "isotope": "51V", "quadrupole_coupling_size_MHz": 9.52, "highest_NQR_line_MHz": 1.99}, "V2": {"Vzz_1e21_V_per_m2": -7.56, "asymmetry": 0.56, "Vzz_axis": "along b (towards a neighbouring F)", "isotope": "51V", "quadrupole_coupling_size_MHz": 9.5, "highest_NQR_line_MHz": 1.97}, "F1": {"Vzz_1e21_V_per_m2": 7.03, "asymmetry": 0.24}, "F2": {"Vzz_1e21_V_per_m2": 7.44, "asymmetry": 0.17}, "F3": {"Vzz_1e21_V_per_m2": 7.0, "asymmetry": 0.25}, "F4": {"Vzz_1e21_V_per_m2": 11.5, "asymmetry": 0.34}, "F5": {"Vzz_1e21_V_per_m2": 6.69, "asymmetry": 0.5}, "F6": {"Vzz_1e21_V_per_m2": 6.99, "asymmetry": 0.33}, "F7": {"Vzz_1e21_V_per_m2": 12.1, "asymmetry": 0.44}, "F8": {"Vzz_1e21_V_per_m2": 6.86, "asymmetry": 0.33}, "F9": {"Vzz_1e21_V_per_m2": 7.3, "asymmetry": 0.22}, "F10": {"Vzz_1e21_V_per_m2": 7.3, "asymmetry": 0.29}}}, "ground_state": {"method": "r²SCAN+rVV10", "program": "dft", "energy_above_hull_meV_per_atom": 0, "magnetic_order": "none"}, "notes_on_the_results": {"notes": ["By Löwdin's projections, V1's d orbitals hold 2.92 electrons, and dxy + dx²−y² − (dxz + dyz)/2 − dz² is −0.09, with z along the axis of Vzz; V2's d orbitals hold 2.91 electrons, and dxy + dx²−y² − (dxz + dyz)/2 − dz² is −0.09, with z along the axis of Vzz. These counts move charge from anions to cations, so they compare only between sites with like neighbours, and to about 0.03 electron. A positive imbalance makes Vzz more positive, but uneven p orbitals, which aren't counted, often outweigh it.", "The remaining notes are on the crystal's structure and ground state.", "The crystal's relaxation moved far from the starting structure."]}, "run_times": {"this_property": ["r²SCAN+rVV10 single point with electric field gradients (24 atoms, 120 k-points): 20 s on 16 vCPUs (AMD EPYC).", "r²SCAN+rVV10 single point (24 atoms, 120 k-points): 27 s on 16 vCPUs (AMD EPYC).", "Together these used 13 vCPU-minutes."]}}